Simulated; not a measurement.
{"formula": "SrC2", "space_group": "C2/c", "property": "effective masses", "method": {"name": "r²SCAN without spin–orbit coupling or phonons, as the bare bands' conductivity masses, averaged over each edge's carriers at 300 K", "program": "The DFT code and BoltzTraP2 26.3.1"}, "notes": ["A carrier's mass is the harmonic mean over directions.", "The distance to the next band is the least at one k-point, among the states within 0.1 eV of the edge.", "Coordinates of k are in the reciprocal axes of the conventional cell.", "The remaining notes are on the crystal's structure and ground state.", "The gap in r²SCAN is typically 20 to 30% too narrow, by our tests."], "caution": "Some of these results are doubtful; see the notes after them.", "structure": {"cell": {"a": 7.04, "b": 4.455, "c": 7.717, "beta": 107.29}, "sites": [["Sr", "4e", 0, 0.1796, 0.25], ["C", "8f", 0.2218, 0.3543, 0.9439]], "relaxed_in": "r²SCAN", "starting_structure": "a calculated one from the Materials Project"}, "values": {"electron_mass_mₑ": 0.51, "electron_masses_by_direction_mₑ": {"at 33° from the normal to the ab plane": 0.38, "along b": 0.39, "at 33° from a": 1.6}, "electron_density_of_states_mass_mₑ": 0.6, "effective_density_of_conduction_states_at_300_K_per_cm3": 1.2e+19, "conduction_bottom_at": "zone-boundary point k = (1, 0, 0)", "distance_to_the_next_conduction_band_eV": 3.03, "hole_mass_mₑ": 4.1, "hole_masses_by_direction_mₑ": {"at 7° from the normal to the ab plane": 2.7, "along b": 3.8, "at 7° from a": 11}, "hole_density_of_states_mass_mₑ": 7.8, "effective_density_of_valence_states_at_300_K_per_cm3": 5.5e+20, "valence_top_at": "near k = (0, 0.44, 0)", "distance_to_the_next_valence_band_eV": 0.0}, "ground_state": {"method": "r²SCAN", "program": "dft", "energy_above_hull_meV_per_atom": 0, "magnetic_order": "none"}, "notes_on_the_results": {"on_the_method": {"known_error": "We have no test on bands as narrow as its holes', whose masses depend strongly on the functional, and whose real carriers often hop as small polarons, while in our tests the electrons' masses of 12 semiconductors were 8% off HSE06's."}}, "run_times": {"this_property": ["r²SCAN single point with band energies, 6 runs (6 atoms, 72 k-points): from 3 s (bands at 1 k-point) to 13 s (bands at 301 k-points) on 4 vCPUs (Intel Xeon), summing to 59 s.", "BoltzTraP2, band interpolation and Boltzmann transport (6 atoms, 3 bands, 665 irreducible k-points): 10 s on 4 vCPUs (AMD EPYC).", "Together these used 4.6 vCPU-minutes."]}}